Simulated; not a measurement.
{"formula": "Na3LiTl4Br8", "space_group": "R-3m", "property": "effective masses", "method": {"name": "r²SCAN+rVV10 without spin–orbit coupling or phonons, as the bare bands' conductivity masses, averaged over each edge's carriers at 300 K", "program": "The DFT code and BoltzTraP2 26.3.1", "known_error": "Without spin–orbit coupling, masses in compounds of Tl, Pb, Bi, Po or At can be far off, and in our tests on two lead chalcogenides were about four times the measured ones or more."}, "notes": ["A carrier's mass is the harmonic mean over directions.", "The distance to the next band is the least at one k-point, among the states within 0.1 eV of the edge.", "Spin–orbit coupling on its heavy atoms can change the masses markedly.", "The calculated cell is nearly 4 copies of a smaller one. That folds the bands, so the next band can be the same one, brought from another wavevector.", "The remaining notes are on the crystal's structure and ground state.", "Without spin–orbit coupling, the gap in r²SCAN+rVV10 of a halide of Tl or Pb is typically about 10% too narrow.", "With spin–orbit coupling a gap in r²SCAN+rVV10 is usually too narrow, so it needn't be nearer the real one than the gap without."], "structure": {"cell": {"a": 8.536, "c": 22.587}, "sites": [["Na", "9d", 0.5, 0, 0.5], ["Li", "3b", 0, 0, 0.5], ["Tl", "3a", 0, 0, 0], ["Tl", "9e", 0.5, 0, 0], ["Br", "6c", 0, 0, 0.2381], ["Br", "18h", 0.1622, 0.8378, 0.5699]], "relaxed_in": "r²SCAN+rVV10", "starting_structure": "a calculated one from the Alexandria database"}, "values": {"electron_mass_mₑ": 0.52, "electron_masses_by_direction_mₑ": {"in the ab plane": 0.58, "along c": 0.44}, "electron_density_of_states_mass_mₑ": 0.83, "effective_density_of_conduction_states_at_300_K_per_cm3": 1.9e+19, "distance_to_the_next_conduction_band_eV": 0.0, "hole_mass_mₑ": 0.71, "hole_masses_by_direction_mₑ": {"in the ab plane": 1.5, "along c": 0.34}, "hole_density_of_states_mass_mₑ": 0.91, "effective_density_of_valence_states_at_300_K_per_cm3": 2.2e+19, "distance_to_the_next_valence_band_eV": 0.47}, "ground_state": {"method": "r²SCAN+rVV10", "program": "dft", "energy_above_hull_meV_per_atom": 37, "magnetic_order": "none"}, "notes_on_the_results": {"notes": ["Two bands meet at the conduction bottom, to within 5 meV."]}, "run_times": {"this_property": ["r²SCAN+rVV10 single point with band energies, 6 runs (16 atoms, 25 k-points): from 8 s (bands at 19 k-points) to 36 s (bands at 320 k-points) on 16 vCPUs (Intel Xeon), summing to 2.2 min.", "BoltzTraP2, band interpolation and Boltzmann transport (16 atoms, 5 bands, 402 irreducible k-points): 7 s on 4 vCPUs (AMD EPYC).", "Together these used 36 vCPU-minutes."]}}